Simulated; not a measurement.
{"film": "amorphous In–Zn oxide (In:Zn = 1:1)", "defect": "one H in an oxygen vacancy", "method": "Plane-wave PAW DFT in VASP 6.6.1, with the potentials In_d, Ga_d_GW, Zn, O and H, at 450 eV, in a periodic amorphous cell of about 72 metal atoms, made self-consistent at the one k-point (¼, ¼, ¼). Each run begins with a rough one in PBEsol, which in a charged cell gives a BRMIX warning, as it starts from neutral atoms. Every run is a single point at a structure that r²SCAN relaxed in our DFT code, in a cell that a learned potential had quenched. A defect's structure is a minimum from a search about one site. It needn't be the lowest there, nor its charge the stable one. The cell has one defect for about 100 O, and a uniform background cancels any charge. Its O are matched to the perfect film's by the least movement, which also names any vacant site, and a distance from the defect is from the nearest of that site and its H. r²SCAN and LAK are meta-GGAs, and HSE06 is a screened hybrid. A shift is a core electron's binding energy, as XPS sees it, less its element's mean in the perfect cell. An initial-state shift has no hole, and is that of the depth of r²SCAN's 1s level, for the metals too. A shift with the hole comes from the cost in total energy of taking an electron from one atom's O 1s, In 3d, Ga 2p or Zn 2p shell and out of the cell, while the valence electrons relax, without spin, and the atoms and the other core electrons are held. That cost less the 1s level's depth is set against its mean over eight O, or two atoms of that metal, drawn at random from the perfect cell, and the difference is added to the initial-state shift. A defect's cell is aligned with the perfect one on the levels of the half of the atoms that lie furthest from the defect. The atoms described are any hydroxyl's O, the nearest metal to any H on metal and, where electrons are trapped, the nearby metal or pair of metals whose spheres gain most s electrons in r²SCAN. Beside an H, those must also match the metals that hold the electrons in our DFT code. If that leaves no O or no metal, the most changed one is added, which is that within 4 Å whose 1s level the defect moves most, up or down. In, Ga and Zn count as bonded to O within 2.65, 2.35 and 2.5 Å, and to H within 2.45, 2.2 and 2.25, and H to O within 1.3.", "film's_making": "The film is modelled by 7 cubic, periodic and stoichiometric cells of 162 atoms, with no surface and no hydrogen of their own. A learned potential cooled each from a melt, at 10 K/ps from 1,900 to 700 K, at no pressure. 5 more of this film's cells were dropped for beginning to crystallise. r²SCAN relaxed the cells to zero pressure, though a cube keeps a shear stress of about 1 GPa, and aged them: it put a vacancy (neutral, and +2) or a proton at each O, or a hydride beside each metal atom, relaxed, undid that and relaxed again, and kept any form that was over 0.04 eV lower with no O–O or metal–metal bond. A wider search can still find lower ones. A sputtered or ALD film isn't made so, and its structure may differ.", "known_errors": "An initial-state shift can have the wrong sign beside a defect: in our first 450 or so defects, r²SCAN's hole added 0.4 to 1.0 eV at a hydroxyl, and took 0.3 to 1.0 eV from a metal with trapped electrons, 0.2 ± 0.1 from a hydride's metal and 0.1 ± 0.2 from an O beside a vacancy. Beside a charged defect that was alone, with no free carriers, the shifts would be roughly 0.2 eV higher for each positive charge and lower for each negative one, which can be 100% of them, and that isn't added. The few drawn atoms leave the zero of the shifts with a hole unsure by about 0.04 eV, or 8% of a shift of 0.5 eV. In five defects' cells, a cutoff of 600 eV or four k-points moved r²SCAN's shifts by at most 0.01 eV, or 2% of their mean size. Between gases, such shifts were within about 5% of those of PySCF with all electrons, though each metal had only two or three gases. No larger cell was tried, and no second code has repeated a film.", "lab_check": "Against hydroxyls' measured O 1s shifts in eight crystalline hydroxides and oxyhydroxides, r²SCAN's were 14% (0.16 eV) off on average, mostly too small, which passes our bar of 25%. LAK's and HSE06's were 12% off. In amorphous InGaZnO₄, ZnGa₂O₄ and ZnAl₂O₄, seven separations of O 1s from a metal's line, less the same in that metal's own oxide, were 92% (0.23 eV) off in r²SCAN, which misses that bar, though the sources themselves scatter by 0.1 to 0.3 eV. The shifts of metal–metal bonds in GaSe and InSe had the right sign and were 33% too small, but are too few for a test. No shift at a vacancy or a hydride was checked.", "series": "XPS shifts: single H atoms in oxygen vacancies in amorphous In–Zn oxide (In:Zn = 1:1)", "cell": {"name": "cell 4, site 126", "atoms_with_no_defect": "In36 Zn36 O90", "side_Å": 12.76, "film's_density_g/cm³": 6.32}, "charge": "+1", "hydrogen_is": "H on metal", "metals_about_the_vacant_site_in_the_perfect_film": "In4", "atoms_within_4_Å_of_the_defect_or_described_below,_by_their_numbers_in_this_cell,_xyz_in_Å": "the vacant site: -0.04 -0.15 0.27; H 161: 0.00 0.00 0.00; In 7: -1.53 -0.39 -1.17; In 17: 1.86 0.67 0.11; In 8: -1.05 1.47 1.69; O 108: 1.00 1.00 2.13; In 18: 0.62 -1.07 2.54; O 112: -1.47 -0.40 2.49; O 84: -0.75 1.02 -2.49; O 123: -2.55 1.22 0.20; O 93: 2.43 -1.08 1.42; O 102: -0.21 -2.04 -2.03; O 133: 2.27 -0.30 -1.80; O 101: -2.22 -2.17 -0.07; O 113: 1.67 2.64 -0.70; Zn 51: 0.99 0.64 -3.23; O 122: 1.19 -3.40 0.17; In 31: 1.97 -2.49 -1.58; O 105: -0.41 -2.86 2.56; O 92: -0.55 3.38 1.21; In 10: -0.84 -3.65 -0.68; In 29: -2.46 -2.27 2.15", "about_this_form": ["A wider search in r²SCAN has since found a lower form at this site and charge."], "atoms": [{"line": "O 1s of atom 108", "is": "the most changed O within 4 Å", "neighbours_(and_how_many_O_each_metal_has)": "Zn at 1.98 Å (4 O), In at 2.14 Å (5 O), In at 2.15 Å (5 O), In at 2.22 Å (5 O)", "from_the_defect_Å": 2.43, "in_the_perfect_film": "Zn at 1.91 Å (5 O), In at 2.16 Å (6 O), In at 2.21 Å (6 O), In at 2.26 Å (6 O)", "moved_from_there_Å": 0.15, "initial-state_shift_in_r²SCAN_eV": 0.09, "of_which_the_change_from_the_perfect_film_eV": 0.6, "shift_with_the_hole_eV": {"r²SCAN": 0.08, "LAK": 0.07, "HSE06": 0.09}}, {"line": "In 3d of atom 7", "is": "the nearest metal to an H on metal", "neighbours": "O at 2.09, 2.15, 2.20, 2.28 and 2.35 Å; H at 1.97 Å; nearest metal In at 3.36 Å", "from_the_defect_Å": 1.97, "in_the_perfect_film": "O at 2.08, 2.10, 2.16, 2.25, 2.28 and 2.41 Å; nearest metal In at 3.36 Å", "moved_from_there_Å": 0.03, "initial-state_shift_in_r²SCAN_eV": 0.11, "of_which_the_change_from_the_perfect_film_eV": 0.43, "shift_with_the_hole_eV": {"r²SCAN": -0.03, "LAK": -0.02, "HSE06": -0.06}}], "other_atoms_within_4_Å": {"columns": "the atom (and its neighbours), its distance from the defect in Å, its initial-state shift in r²SCAN, and the change in that from the perfect film, in eV", "rows": ["In 17 (5 O and 1 H, was 6 O) 1.98 0.43 0.41", "In 8 (5 O, was 6 O) 2.38 -0.48 0.35", "In 18 (5 O, was 6 O) 2.53 0.03 0.29", "O 112 (In4) 2.66 -0.33 0.32", "O 84 (In2Zn) 2.79 -0.30 0.06", "O 123 (In3Zn) 2.83 0.02 0.29", "O 93 (In4) 2.87 -0.08 0.17", "O 102 (In4) 2.88 0.02 0.05", "O 133 (In3Zn) 2.91 0.41 0.06", "O 101 (In4) 2.99 -0.02 0.09", "O 113 (In2Zn2) 3.20 0.29 0.05", "Zn 51 (4 O) 3.43 -0.11 -0.02", "O 122 (In4, was In3) 3.47 -0.25 0.00", "In 31 (6 O, was 5 O) 3.55 0.24 -0.01", "O 105 (In2Zn2) 3.57 -0.22 0.06", "O 92 (In3) 3.63 -0.34 0.09", "In 10 (5 O) 3.71 -0.12 0.03", "In 29 (6 O) 3.73 0.11 0.08"]}, "initial-state_shifts_in_r²SCAN_of_the_cell's_89_O": {"mean_change_from_the_perfect_film_of_the_12_within_4_Å_eV": 0.15, "greatest_eV": {"here": 0.66, "at_the_same_sites_in_the_perfect_film": 0.67}, "number_over_+0.8_eV": {"here": 0, "at_the_same_sites_in_the_perfect_film": 0}}, "rough_addition_to_the_shifts_beside_the_defect_if_it_were_alone,_with_no_background_or_free_carriers,_as_a_point_charge_in_the_film's_calculated_static_permittivity_eV": 0.18, "mean_seconds_for_one_hole_on_16_vCPUs,_with_the_last_two_starting_from_r²SCAN's_orbitals": {"the start in PBEsol": 174, "r²SCAN": 368, "LAK": 350, "HSE06": 1912}, "run_times": ["r²SCAN ground state, with core levels and field gradients, in VASP, 2 runs (162 atoms): 439 to 591 s each on 16 vCPUs (AMD EPYC, Intel Xeon).", "single points with a core hole in r²SCAN, then LAK, then HSE06, in VASP, 2 runs (162 atoms): 2,349 to 3,263 s each on 16 vCPUs (AMD EPYC, Intel Xeon).", "LAK ground state, with core levels and field gradients, in VASP (162 atoms): 1,330 s on 16 vCPUs (AMD EPYC).", "HSE06 ground state, with core levels and field gradients, in VASP (162 atoms): 2,783 s on 16 vCPUs (AMD EPYC)."]}